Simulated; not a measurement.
{"formula": "ErPS4", "space_group": "I4_1/acd", "property": "refractive index and optical absorption", "method": {"name": "r²SCAN by independent particles, moved to HSE06's gap, without excitons, local fields, phonons or spin–orbit coupling", "program": "our DFT code", "known_error": "We have no test with 4f electrons held in the core, and in our tests on 54 other crystals with direct gaps over 1.2 eV, it missed the refractive index measured below the gap by 3% on average."}, "notes": ["The 4f electrons of Er are held in the core, so every transition from or to them is missing, and the real crystal can absorb light below these onsets.", "The onsets share the error of HSE06's gap. In our tests on six semiconductors with 4f electrons in the core, HSE06's gap was narrower than the measured one, mostly an edge of absorption, by 0.35 eV on average and by up to 0.6.", "Coordinates of k are in the reciprocal axes of the conventional cell.", "The remaining notes are on the crystal's structure and ground state.", "A real form can lie above another if it is made at high pressure or temperature. DFT can also misrank two forms, as r²SCAN puts rutile above anatase, and hcp Co above bcc.", "Er is calculated as trivalent, with its 4f electrons held in the core, so their moment and levels are left out. Its PAW file is pslibrary's, regenerated with an added f projector that was set by agreement with VASP.", "The gap in r²SCAN is usually too narrow, but the 4f levels that are left out, above all Pr's and Tb's, can really lie inside a wide gap, and make the real one narrower still."], "structure": {"origin_choice": 2, "cell": {"a": 10.669, "c": 18.958}, "sites": [["Er", "8a", 0, 0.25, 0.375], ["Er", "8b", 0, 0.25, 0.125], ["P", "16e", 0.0374, 0, 0.25], ["S", "32g", 0.066, 0.995, 0.66], ["S", "32g", 0.0867, 0.1137, 0.0038]], "relaxed_in": "r²SCAN", "starting_structure": "a measured one from the Crystallography Open Database"}, "values": {"refractive_index_at_long_wavelengths": 2.37, "electronic_permittivity": 5.61, "refractive_index_at_589_nm": 2.48, "refractive_index_at_589_nm_by_polarisation": {"across c": 2.46, "along c": 2.52}, "birefringence_at_long_wavelengths": 0.053, "birefringence_at_589_nm": 0.06, "abbe_number": 17, "onset_of_direct_absorption_at_1_per_μm_eV": 3.27, "onset_above_band_gap_eV": 0.08, "onset_of_direct_absorption_at_10_per_μm_eV": 4.16, "direct_absorption_at_589_nm_per_μm": 0, "efficiency_of_an_ideal_solar_cell_0.5_μm_thick_by_direct_absorption_percent": 2.2}, "ground_state": {"method": "r²SCAN", "program": "our DFT code", "energy_above_hull_meV_per_atom": 11, "magnetic_order_without_4f_moments": "none"}, "notes_on_the_results": {"notes": ["Every transition is moved up by 0.64 eV, which makes the least direct gap 3.22 eV, as in HSE06. The band gap in HSE06 is 3.19 eV, and without phonons nothing is absorbed between the two.", "The transition across r²SCAN's least direct gap, at a point near k = (0.2, 0, 1), is weak: its Kane energy 2|p|²/m is 0.19 eV, as a mean over polarisations (0.00 across c and 0.55 along c). That is summed over the 2 transitions within about 0.03 eV of the lowest. The first transition at that point whose mean Kane energy is 1 eV or more lies 1.53 eV higher.", "Some polarisation reaches 1 per μm at 3.22 eV, and at 3.44 eV all of them do, a spread of 0.21 eV. By axis, it is first reached at 3.44 eV across c and 3.22 eV along c.", "Up to 10 eV, the mean ε₂, smoothed by 0.1 eV, has peaks of 8.2 at 6.2 eV and 7.6 at 8.0 eV.", "Sunlight (AM1.5G) offers 1.1 mA/cm² above the band gap of 3.19 eV, of which a film 500 nm thick on a mirror, with no reflection at its front, absorbs 0.8. With only the radiative loss of a perfect absorber with that gap, a film's efficiency would be 2.2%.", "The remaining notes are on the crystal's structure and ground state.", "The crystal lies 11 meV per atom above another structure of this formula, one built by analogy with a form of LuPS₄, in space group P2_1/c."]}, "run_times": {"this_property": ["Our DFT code, HSE06 single point with band energies (48 atoms, 2×2×2 k-mesh, bands at 3 k-points): 5.1 min on 32 vCPUs (AMD EPYC).", "Our DFT code, r²SCAN single point with independent-particle optics (48 atoms, 16 k-points, 400 bands, k·p interpolation between the k-points): 3.5 min on 4 vCPUs (AMD EPYC).", "Our DFT code, r²SCAN single point with independent-particle optics (48 atoms, 16 k-points, 1 k-point for the optics, 131 empty bands): 30 s on 16 vCPUs (AMD EPYC).", "Together these used 3.1 vCPU-hours."]}}